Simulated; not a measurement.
{"formula": "SnS2", "space_group": "R-3m", "property": "relaxed structure and formation energy", "method": {"name": "r²SCAN+rVV10", "program": "dft", "known_error": "On layered crystals in our tests, it missed measured formation enthalpies by 0.08 eV per atom and volumes by 1.9% on average. Its competing phases and elements may have used any of our builds. Put on one zero, their energies agreed within 0.13 meV per atom in nine of ten, but about one magnetic run in fifty ended in another state."}, "notes": ["A learned potential took the relaxation's first steps, and DFT finished it. No distortion of lower symmetry was looked for, except any that an order of spins or orbitals brings, so the crystal may be unstable against one.", "The values with spin–orbit coupling rest on a further run, with no atom moved. All the others leave it out.", "The hull is built from a list of measured and predicted phases of these elements, in the same method. Most of those were relaxed by a learned potential and then loosely by DFT, which in a few left the potential's cell as it was.", "A crystal with this formula and space group has been made, but this one began from another, predicted structure, and needn't have the same arrangement of atoms.", "The formation energy is relative to grey Sn and orthorhombic S₈.", "The gap in r²SCAN+rVV10 is typically 20 to 30% too narrow, by our tests."], "caution": "Some of these results are doubtful; see the notes after them.", "values": {"formation_energy_eV_per_atom": -0.496, "energy_above_hull_meV_per_atom": 26, "cohesive_energy_eV_per_atom": 3.7, "band_gap_eV": 1.77, "gap_is_direct": false, "least_direct_gap_eV": 2.02, "density_g_per_cm3": 3.93, "volume_Å3_per_atom": 25.74, "magnetic_order": "none", "formation_energy_with_spin_orbit_eV_per_atom": -0.49, "band_gap_with_spin_orbit_eV": 1.78, "least_direct_gap_with_spin_orbit_eV": 2.02, "dimensions_of_bonding": 2, "is_polar": false, "nearest_neighbours_Å": {"Sn–S": 2.57}, "neighbours": {"Sn": "6 S at 2.57 Å [SnS₆ octahedron]", "S": "3 Sn at 2.57 Å"}, "shortest_distances_of_other_pairs_Å": {"Sn–Sn": 3.65}, "lowest_mixture_of_other_formulas": [{"formula": "Sn2S3", "space_group": "Pnma", "share_of_atoms": 0.833, "formation_energy_eV_per_atom": -0.523, "structure_is_from": "the Materials Project"}, {"formula": "S", "share_of_atoms": 0.167}], "energy_above_that_mixture_meV_per_atom": -60}, "measured": ["Measured on SnS2 (P-3m1): band gap 2.1 eV (n-type).", "Measured on SnS2 (CdI2 type, berndtite, P-3m1): band gap 2.2 eV.", "Measured on SnS2 (2H polytype, hexagonal layered, P-3m1): band gap 2.48 eV (single crystal, 0 K, FTIR optical absorption).", "Measured on SnS2 (P-3m1): cohesive energy 3.49 eV per atom (heats of formation).", "Measured on SnS2 (hexagonal, P-3m1): density 4.5 g/cm³.", "Measured on SnS2 (α): density 4.5 g/cm³.", "Measured on SnS2 (hexagonal, P-3m1): formation enthalpy -0.5307 eV/atom (298.15 K).", "Measured on SnS2 (P-3m1): formation enthalpy -153.55 kJ/mol (298 K).", "Measured on SnS2 (P-3m1): formation enthalpy -150 kJ/mol (298 K, thermochemical tables).", "Measured on SnS2 (CdI2 type, P-3m1): smallest direct gap 2.88 eV (single crystal, forbidden direct transitions, optical absorption).", "Measured on SnS2 (P-3m1): smallest direct gap 2.88 eV (optical measurement).", "Measured on SnS2 (CdI2 type (C6), P-3m1): smallest direct gap 2.88 eV (direct transition, optical absorption)."], "structure": {"cell": {"a": 3.651, "c": 20.068}, "sites": [["Sn", "3a", 0, 0, 0], ["S", "6c", 0, 0, 0.4065]], "relaxed_in": "r²SCAN+rVV10", "before_relaxation": {"source": "a calculated one from the Open Quantum Materials Database", "space_group": "R-3m", "cell": {"a": 3.669, "c": 21.851}, "sites": [["Sn", "3a", 0, 0, 0], ["S", "6c", 0, 0, 0.4015]]}}, "notes_on_the_results": {"notes": ["In a separate calculation of its elastic constants at 0 K, a strain lowered the structure's energy, so it came out mechanically unstable. These values are for it undistorted.", "Through its 6 S, Sn shares edges with 6 Sn.", "The strongest bonds, judged by their lengths, form layers, and the shortest contact between those is S–S at 3.75 Å.", "The crystal lies 26 meV per atom above another structure of this formula, a measured one (COD 7038079) in space group P-3m1. That structure has a formation energy of −0.521 eV per atom and 23.1 Å³ per atom, and is listed with 3 atoms in its primitive cell. On its own mesh of k-points, that structure's gap is 1.8 eV in r²SCAN+rVV10.", "No moments survive from a start with parallel spins.", "The band gap is indirect, from a point near k = (0.2, 0.2, 0) to the zone-boundary point k = (0.5, 0, 0.5). The least direct gap lies at the zone-boundary point k = (0.5, 0, 0.5). Here k is in the reciprocal axes of the conventional cell."]}, "run_times": {"relaxation_and_ground_state": ["The learned potential PET-MAD, first guess at the structure, which DFT may not use (3 atoms): 12 s on 4 vCPUs (AMD EPYC).", "r²SCAN+rVV10 single point, 2 runs (3 atoms): 5 s (100 k-points) and 7 s (108 k-points, spin-polarised) on 4 vCPUs (AMD EPYC).", "r²SCAN+rVV10 relaxation, 3 runs (3 atoms): from 7 s (196 k-points, 4 steps) to 9 s (500 k-points, 4 steps) on 4 vCPUs (AMD EPYC), summing to 24 s.", "r²SCAN+rVV10 single point with band energies, 4 runs (3 atoms, 196 k-points): from 6 s (bands at 96 k-points) to 6 s (bands at 12 k-points) on 4 vCPUs (AMD EPYC), summing to 24 s.", "r²SCAN+rVV10+SOC single point with band energies (3 atoms, 100 k-points, bands at 10 k-points): 7 s on 4 vCPUs (AMD EPYC).", "Together these used 5.3 vCPU-minutes."]}}